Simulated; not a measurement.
{"formula": "CuSCN", "space_group": "P6_3mc", "property": "point defect", "of": {"defect": "F on S's site"}, "method": {"name": "HSE06 supercell at one k-point, with the atoms held where r²SCAN left them after a search in PBEsol, and corrected for its size", "program": "VASP 6.6.1, with our DFT code for the band gap and the permittivities, and pydefect 0.10.1 for the correction", "known_error": "Twenty donors' levels were 0.13 eV from measured ones on average, but the eight deeper than 0.1 eV were 0.3 off and the worst 1.2; it binds localised holes less deeply than our study in r²SCAN, by up to 2 eV in the widest gaps."}, "notes": ["Charges from +1 to −1 were calculated, in a supercell of 56 atoms whose images lie 10.0 Å apart. There, at one mean-value k-point, away from Γ, VASP relaxed eleven defect structures with PBEsol, and then, with r²SCAN, the best at each charge that the defect held. A relaxation stops, often at its first step in the second functional, once it is predicted to gain under 4 meV more in the first or 8 meV in the second, and that gain is counted. One that runs out of steps may have up to 50 meV left. The size correction (after Kumagai and Oba) uses a static permittivity of 4.8 to 6.4 by axis.", "Only the nearest neighbours are listed, so longer bonds may be left out.", "The remaining notes are on the crystal's structure and ground state.", "r²SCAN puts Cu's and Ag's filled d levels too high, so such a compound's gap is typically 0.6 to 1.1 eV too narrow, and can close."], "caution": "Some of these results are doubtful; see the notes after them.", "values": {"host_band_gap_eV": 3.2, "stable_charges": [0, -1], "further_charges_may_be_stable": true, "transition_levels": [{"charges": "0/-1", "above_valence_band_eV": 0.91, "below_conduction_band_eV": 2.29}]}, "structure": {"cell": {"a": 3.789, "c": 10.915}, "sites": [["Cu", "2b", "1/3", "2/3", 0], ["C", "2b", "1/3", "2/3", 0.2793], ["N", "2b", "1/3", "2/3", 0.1726], ["S", "2b", "1/3", "2/3", 0.4315]], "relaxed_in": "r²SCAN", "starting_structure": "a calculated one from the Materials Project"}, "ground_state": {"method": "r²SCAN", "program": "our DFT code", "energy_above_hull_meV_per_atom": 286, "magnetic_order": "none"}, "notes_on_the_results": {"notes": ["VASP then ran HSE06 on three of the defect's structures and on the perfect cell, with the atoms held. Those are the states that were stable in r²SCAN or might become so, and the hybrid hasn't tested any other charge. The valence-band top is the perfect cell's highest level, moved by r²SCAN's step from its k-point to the true top, and the gap of 3.2 eV is HSE06's by our DFT code.", "As the Fermi level rises through the gap, the defect's charge goes from 0 to −1. (0/−1) lies 0.91 eV above the valence-band top and 2.29 eV below the conduction-band bottom. No positive state was found to be stable in the gap (but no starting structure put a second hole into the first one's distortion).", "Counting from the valence-band top, the study from r²SCAN's energies, in the same gap, has (0/−1) at 1.22 eV. That study's energy at a charge of 0 isn't plain r²SCAN's, whose self-interaction tends to spread a carrier. The trapped hole's energy is taken from its orbital, as calculated in the same structure without that carrier.", "At a charge of 0, with one unpaired electron and 67% of the atoms' spin on one Cu, it has 3 Cu at 1.94 to 2.24 Å, where S had 1 C at 1.66 Å and 3 Cu at 2.31 Å (of which 1 C is now 2.66 Å away), and lies 0.9 Å off the site, and one Cu atom has moved 0.9 Å towards the defect's site. At a charge of −1, it has 3 Cu at 1.99 to 2.48 Å, where S had 1 C at 1.66 Å and 3 Cu at 2.31 Å (of which 1 C is now 2.73 Å away), and lies 1.1 Å off the site, and one C atom has moved 0.9 Å off its site.", "At a charge of 0, HSE06 leaves a force of 1.1 eV/Å, net of any in the perfect cell, on an atom, so that state might gain up to some tenths of an eV by relaxing. With self-interaction taken out, the study in r²SCAN traps a hole 1.22 eV from the valence-band top, at a charge of 0. Methods can differ by half an eV or more on such a carrier, even on one structure.", "HSE06 often makes so wide a gap too narrow, by a few tenths of an eV or, in the widest, by over 2 eV, so levels may lie further from one edge or both than is given, and one just inside the true gap may be missed."]}, "run_times": {"this_property": ["Our DFT code, r²SCAN single point (8 atoms, 108 k-points): 6 s on 4 vCPUs (Intel Xeon 6975P-C).", "Our DFT code, HSE06 single point with band energies (8 atoms, 108 k-points, bands at 2 k-points): 28 s on 16 vCPUs (AMD EPYC).", "Our DFT code, r²SCAN single point with band energies (8 atoms, 192 k-points, bands at 4 k-points): 6 s on 4 vCPUs (Intel Xeon 6975P-C).", "Our DFT code, r²SCAN DFPT Γ-point phonons, permittivity and Born charges with their ground state (8 atoms, 147 k-points, further k-points of its own for the field's response): 1.9 min on 4 vCPUs (Intel Xeon Platinum 8259CL).", "pydefect, finite-size charge corrections, 14 runs: 2 to 4 s each on 4 vCPUs, summing to 33 s.", "Its runs, timed or not, include those on the perfect crystal, and the semilocal search for the defect's structures."]}}